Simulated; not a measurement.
{"formula": "Na7Co2O6", "space_group": "C2/c", "property": "relaxed structure and ground state", "method": {"name": "r²SCAN", "program": "VASP 6.6.1", "in_general": "The crystal is relaxed with density functional theory in VASP, a plane-wave PAW code, using r²SCAN, a meta-GGA functional, with spin. DFT starts from a learned potential's guess (PET-MAD or PET-OMat) where that lies near the starting structure, and from the starting structure too where the guess goes far. A few collinear magnetic orders are tried wherever a moment survives, and the relaxation keeps the starting symmetry unless such an order lowers it. All this is at 0 K, for perfectly ordered crystals, without zero-point energy, spin–orbit coupling, a Hubbard U or long-range dispersion forces. VASP gives the energies, forces and stresses, and our own optimiser moves the atoms and the cell, with the stress corrected for the finite cutoff.", "caveats": ["In our tests r²SCAN made most magnetic metals' net moments too large, a few by over half. A weak moment can be several times too large, and even a large one may not be real.", "The ground state's runs didn't search the filling of the open d or f shell, so a state of lower energy, perhaps with a gap, may have been missed."]}, "notes": ["In our tests r²SCAN made most magnetic metals' net moments too large, a few by over half. A weak moment can be several times too large, and even a large one may not be real."], "values": {"volume_Å3_per_atom": 13.93, "density_g_per_cm3": 2.98, "formation_energy_eV_per_atom": -1.462, "cohesive_energy_eV_per_atom": 3.71, "band_gap_eV": 0.0, "magnetic_order": "antiferromagnetic", "net_spin_moment_μB_per_formula_unit": 0.0, "largest_atomic_spin_moment_μB": 2.5}, "structure": {"cell": {"a": 14.533, "b": 5.694, "c": 10.48, "beta": 105.42}, "sites": [["Na", "4e", 0, 0.0723, 0.25], ["Na", "8f", 0.0596, 0.3616, 0.6508], ["Na", "8f", 0.1674, 0.4069, 0.4049], ["Na", "8f", 0.2255, 0.0332, 0.8072], ["Co", "8f", 0.1249, 0.1136, 0.0388], ["O", "8f", 0.0958, 0.2296, 0.8745], ["O", "8f", 0.1203, 0.271, 0.1881], ["O", "8f", 0.1755, 0.1751, 0.5844]], "relaxed_in": "r²SCAN", "starting_structure": "a measured one from the Crystallography Open Database", "before_relaxation": {"space_group": "C2/c", "cell": {"a": 14.603, "b": 5.813, "c": 10.586, "beta": 104.97}, "sites": [["Na", "4e", 0, 0.0718, 0.25], ["Na", "8f", 0.0603, 0.3633, 0.6507], ["Na", "8f", 0.167, 0.4054, 0.4053], ["Na", "8f", 0.2239, 0.0334, 0.806], ["Co", "8f", 0.1238, 0.1159, 0.039], ["O", "8f", 0.0958, 0.2322, 0.8764], ["O", "8f", 0.1205, 0.2742, 0.1872], ["O", "8f", 0.1733, 0.1696, 0.5803]]}}, "measured": ["Measured at an unlisted temperature: a = 14.603 Å, b = 5.813 Å, c = 10.586 Å and β = 104.97° (Sofin et al., Solid State Sciences 6, 1163, 2004; COD 1534980). The relaxed volume is 3.7% smaller. In the measured cell, the relaxed fractional coordinates put every atom within 0.06 Å of its measured place."], "notes_on_the_results": {"notes": ["Relaxed Na₇Co₂O₆: space group C2/c, 30 atoms in the primitive cell, 13.93 Å³ per atom, 2.98 g/cm³", "Neighbours: Na1 has 4 O (2 at 2.32 and 2 at 2.37 Å) [NaO₄, with angles of 87, 98, 122 and 125°]. Na2 and Na3 have 4 O at 2.25 to 2.38 Å [NaO₄, with angles of 88 to 130°]. Na4 has 5 O at 2.39 to 2.58 Å [distorted NaO₅ square pyramid]. Co has 3 O (1 at 1.79, 1 at 1.81 and 1 at 1.82 Å) [CoO₃ trigonal plane]. O1, O2 and O3 have 1 Co at 1.79 to 1.82 Å and 5 Na at 2.25 to 2.58 Å. The shortest Na–Na distance is 2.90 Å, Na–Co 2.93 Å and Co–Co 3.73 Å.", "Formation energy: −1.462 eV per atom, from bcc Na (space group Im-3m), ferromagnetic fcc Co (space group Fm-3m, lower in r²SCAN than its usual form) and O₂ molecules.", "Magnetism: antiferromagnetic, with no net moment. Spins are opposed in all of the Co–Co pairs at 3.73 Å and in all at 4.23 Å. The spins form alternating (010) layers, 1.3 to 1.6 Å apart. The moments within atomic spheres, whose radii are about 0.4 of each atom's shortest bond and so grow with it, are Co ±2.50, O1 ±0.25, O2 ±0.25, O3 ±0.26 μB.", "This is the lowest state found from ten collinear starts. On the structure relaxed from parallel spins, rougher runs with fewer k-points give the states these energies in meV per Co, by the share of Co–Co pairs that are opposed: this order (all at 3.73 Å, all at 4.23 Å and all at 5.40 Å), −11.5; all at 3.73 Å, none at 4.23 Å and none at 5.40 Å, −7.4; none at 3.73 Å, all at 4.23 Å and all at 5.40 Å, −2.3; all at 3.73 Å, all at 4.23 Å and none at 5.40 Å, −1.0; parallel, 0. With the full k-points, and relaxed only where that promised a gain, this state lies 11.5 meV per Co below parallel spins. Relaxing this order promised next to no gain, so its structure is the one to which the parallel start relaxed. The list leaves out further states, from +0.1 up.", "Band gap (r²SCAN): none, or under 0.05 eV. Its Fermi level lies less than 0.1 eV above a gap of about 1.1 eV, with 2 electrons between them for every 30 atoms, and less than 0.1 eV below a gap of about 0.9 eV, with 2 holes between them for every 30 atoms. The density of states at the Fermi level, averaged over about 0.1 eV, is 0.63 per eV per atom."]}, "run_times": {"this_calculation": ["The learned potential PET-OMat, first guess at the structure, which DFT may not use (30 atoms): 11 s on 4 vCPUs (AMD EPYC).", "VASP, r²SCAN single point, 13 runs: from 5.0 min (30 atoms, 60 k-points, light settings) to 81 min (60 atoms, 30 k-points, spin-polarised, light settings) on 16 vCPUs, summing to 6.4 h.", "The learned potential PET-OMat, finite-difference Hessian to precondition DFT's relaxation (30 atoms): 9 s on 4 vCPUs (Intel Xeon).", "VASP, r²SCAN relaxation (30 atoms, 50 k-points, spin-polarised, 6 steps): 51 min on 32 vCPUs (AMD EPYC).", "VASP, r²SCAN single point with band energies (30 atoms, 120 k-points, bands at 87 k-points, spin-polarised): 88 min on 32 vCPUs (AMD EPYC).", "Together these used 176 vCPU-hours."]}}